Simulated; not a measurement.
{"formula": "MnAu4Sn", "space_group": "P4/mmm", "property": "relaxed structure and formation energy", "method": {"name": "r²SCAN", "program": "dft", "known_error": "On magnetic metals in our tests, it missed measured formation enthalpies by 0.08 eV per atom and volumes by 2% on average. Its competing phases and elements may have used any of our builds. Put on one zero, their energies agreed within 0.13 meV per atom in nine of ten, but about one magnetic run in fifty ended in another state."}, "notes": ["A learned potential took the relaxation's first steps, and DFT finished it. No distortion of lower symmetry was looked for, except any that an order of spins or orbitals brings, so the crystal may be unstable against one.", "The values with spin–orbit coupling rest on a further run, with no atom moved and the spins started along c. All the others leave it out.", "The hull is built from a list of measured and predicted phases of these elements, in the same method. Most of those were relaxed by a learned potential and then loosely by DFT, which in a few left the potential's cell as it was.", "In our tests the cohesive energies of 22 transition metals missed by 0.4 eV per atom on average, and a compound carries its elements' errors in proportion.", "The states at the Fermi level are averaged over about 0.1 eV.", "A label such as Au1 counts that element's sites, in the structure's order.", "The formation energy is relative to antiferromagnetic δ-Mn (lower in r²SCAN than its usual form), fcc Au and grey Sn.", "Our list of phases has no other structure of this formula, so none was compared.", "r²SCAN puts grey tin, the reference for Sn, about 0.1 eV per atom too far below white tin, the metal (against the real difference in Mehl et al., arXiv:2010.07168). So a metal's formation energy can be about 0.1 eV too high for each Sn atom, as our fit to measured intermetallics also finds, with a wide scatter. That changes its energy above the hull only where elemental Sn is a competing phase.", "r²SCAN can give a metal moments that are too large, or that the real one lacks, and can choose the wrong order."], "structure": {"cell": {"a": 3.591, "c": 8.58}, "sites": [["Mn", "1a", 0, 0, 0], ["Au", "2g", 0, 0, 0.3228], ["Au", "2h", 0.5, 0.5, 0.1583], ["Sn", "1d", 0.5, 0.5, 0.5]], "relaxed_in": "r²SCAN", "before_relaxation": {"source": "a calculated one from the Alexandria database", "space_group": "P4/mmm", "cell": {"a": 3.53, "c": 9.062}, "sites": [["Mn", "1a", 0, 0, 0], ["Au", "2g", 0, 0, 0.3176], ["Au", "2h", 0.5, 0.5, 0.1526], ["Sn", "1d", 0.5, 0.5, 0.5]]}}, "values": {"formation_energy_eV_per_atom": -0.142, "energy_above_hull_meV_per_atom": 59, "cohesive_energy_eV_per_atom": 3.51, "band_gap_eV": 0.0, "states_at_fermi_level_per_eV_per_atom": 0.3, "unenhanced_sommerfeld_coefficient_mJ_per_K2_per_mol_of_atoms": 0.7, "density_g_per_cm3": 14.43, "volume_Å3_per_atom": 18.44, "magnetic_order": "antiferromagnetic", "kind_of_order_is_decided_in_this_method": true, "net_moment_μB_per_formula_unit": 0.0, "formation_energy_with_spin_orbit_eV_per_atom": -0.143, "band_gap_with_spin_orbit_eV": 0.0, "states_at_fermi_level_with_spin_orbit_per_eV_per_atom": 0.3, "dimensions_of_bonding": 3, "is_polar": false, "nearest_neighbours_Å": {"Au–Au": 2.72, "Mn–Au": 2.77, "Au–Sn": 2.93}, "neighbours": {"Mn": "10 Au (2 at 2.77 and 8 at 2.88 Å)", "Au1": "1 Mn at 2.77 Å, 5 Au (4 at 2.91 and 1 at 3.04 Å) and 4 Sn at 2.96 Å", "Au2": "5 Au (1 at 2.72 and 4 at 2.91 Å), 4 Mn at 2.88 Å and 1 Sn at 2.93 Å", "Sn": "10 Au (2 at 2.93 and 8 at 2.96 Å)"}, "shortest_distances_of_other_pairs_Å": {"Mn–Mn": 3.59, "Sn–Sn": 3.59}, "lowest_mixture_of_other_formulas": [{"formula": "MnAu4", "space_group": "I4/m", "share_of_atoms": 0.417, "formation_energy_eV_per_atom": -0.199, "structure_is_from": "the Materials Project"}, {"formula": "AuSn", "space_group": "P6_3/mmc", "share_of_atoms": 0.333, "formation_energy_eV_per_atom": -0.13, "structure_is_from": "the Materials Project"}, {"formula": "MnAu2", "space_group": "I4/mmm", "share_of_atoms": 0.25, "formation_energy_eV_per_atom": -0.299, "structure_is_from": "the Materials Project"}], "energy_above_that_mixture_meV_per_atom": 59}, "run_times": {"relaxation_and_ground_state": ["The learned potential PET-OMat, first guess at the structure, which DFT may not use (6 atoms): 8 s on 4 vCPUs (AMD EPYC).", "r²SCAN single point, 9 runs (spin-polarised): from 7 s (6 atoms, 100 k-points) to 23 s (6 atoms, 784 k-points) on 4 vCPUs (AMD EPYC), summing to 2.6 min.", "r²SCAN single point, 5 runs (spin-polarised): from 9 s (12 atoms, 256 k-points, light settings) to 26 s (24 atoms, 128 k-points, light settings) on 16 vCPUs (AMD EPYC), summing to 73 s.", "r²SCAN relaxation, 5 runs (spin-polarised): from 11 s (6 atoms, 384 k-points, 8 steps) to 19 s (12 atoms, 256 k-points, 7 steps) on 16 vCPUs (AMD EPYC), summing to 73 s.", "r²SCAN single point with band energies (12 atoms, 392 k-points, bands at 123 k-points, spin-polarised): 25 s on 16 vCPUs (AMD EPYC).", "r²SCAN single point with density of states (12 atoms, 98 k-points, 784-point k-mesh for the density of states, spin-polarised): 15 s on 16 vCPUs (AMD EPYC).", "r²SCAN+SOC single point with density of states (12 atoms, 98 k-points, 784-point k-mesh for the density of states): 77 s on 16 vCPUs (AMD EPYC).", "Together these used 81 vCPU-minutes."]}}